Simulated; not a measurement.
{"formula": "Pd4Au4Sn", "space_group": "I4/mmm", "property": "optical response and colour of a metal", "method": {"name": "r²SCAN", "program": "dft", "known_error": "In our tests on 21 metals, its reflectance near 633 nm missed the measured one by 4 percentage points in the median, but by 19 to 28 in copper, TiN and AuAl₂, and in an earlier test by 38 in VN."}, "notes": ["The spectrum is that of independent particles, without local fields or spin–orbit coupling. The free electrons' damping isn't calculated, but taken as 0.1 eV. The transitions between bands are smeared by 0.1 eV, and their lifetimes, which would smooth peaks and dips, are left out.", "A reflectance is a flat surface's at normal incidence, and the colour is that of its mirror reflection in daylight. They and ε are means over polarisations. The film is free-standing and has that mean ε, and the sunlight is AM1.5G. The sphere is far smaller than the wavelength, and a value for a range is a mean over photon energy.", "r²SCAN puts the filled d bands of Au too high, so any transitions from them begin too low, in a true metal by some tenths of an eV.", "The lowest plasmon is taken as the first energy at which ε₁ rises through zero with an ε₂ under 2, or under 5 if that zero is sharp."], "values": {"unscreened_plasma_energy_of_free_electrons_eV": 5.61, "least_unscreened_plasma_energy_over_polarisations_eV": 4.7, "polarisation_of_plasmon_and_onset": "across c", "lowest_plasmon_eV": null, "interband_onset_eV": null, "reflectance_percent": {"450 nm": 52, "550 nm": 57, "633 nm": 59, "650 nm": 61}, "permittivity_at_633_nm": {"ε1": -6.3, "ε2": 16}, "interband_ε2": {"0.5 eV": 64, "0.75 eV": 52, "1 eV": 34, "1.25 eV": 28, "1.5 eV": 22, "2 eV": 16, "3 eV": 12, "5 eV": 5.9}, "plasmonic_quality_−ε1/ε2_at_633_nm": 0.39, "colour_CIELAB": {"L*": 80, "a*": 1, "b*": 5, "C*": 5}, "sunlight_absorbed_by_an_opaque_piece_percent": 35, "daylight_through_a_10_nm_film_percent": 28, "width_of_hyperbolic_range_eV": 0.0, "absorption_of_a_small_sphere_in_water_um2_per_um3": {"400 to 700 nm": 19, "700 to 1350 nm": 4.7}, "mean_interband_ε2_from_800_to_2500_nm": 39}, "structure": {"cell": {"a": 8.412, "c": 4.244}, "sites": [["Pd", "8i", 0.3306, 0, 0], ["Au", "8h", 0.3303, 0.3303, 0], ["Sn", "2a", 0, 0, 0]], "relaxed_in": "r²SCAN", "starting_structure": "a calculated one from the Alexandria database"}, "ground_state": {"method": "r²SCAN", "program": "dft", "energy_above_hull_meV_per_atom": 83, "magnetic_order": "none"}, "notes_on_the_results": {"notes": ["The free electrons' plasma energy is 5.61 eV (6.0 across c and 4.7 along c). The plasmon is given for light polarised across c, where the crystal conducts best. That polarisation's ε₁ first rises through zero at 7.00 eV, but with an ε₂ of 4.1 that is too damped to count as a plasmon. With such a loss a zero counts only if its width is under a fifth of its energy, and this one's width is more than that energy. That polarisation has no plasmon up to 24 eV.", "For light polarised across c, the ε₂ of the transitions between bands is already over 1 at 0.3 eV, the lowest energy that is looked at, so no onset is given.", "At 633 nm, depending on the polarisation, it reflects 60% across c and 57% along c, a contrast of 3 points.", "The absorption of a small sphere of it in water has no strong, clear peak between 0.5 and 5 eV, but rises to 73 μm² per μm³ by 5 eV. The sphere's plasmon needs ε₁ near −3.5 and a small ε₂.", "From 7.73 eV to 8 eV, the highest that is looked at, ε₁ is negative for one polarisation and positive for another, and that is the widest of several such stretches. But to count as hyperbolic it has to be larger in size than ε₂ in both, and no such range is 0.05 eV wide. Within that stretch it comes nearest at 7.99 eV, where ε is 0.15 + 3.6i across c and −0.27 + 3.7i along c."]}, "run_times": {"this_property": ["r²SCAN single point with independent-particle optics (9 atoms, 375 k-points, 148 bands, k·p interpolation between the k-points): 89 s on 4 vCPUs (Intel Xeon)."]}}